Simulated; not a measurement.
{"formula": "YGaS3", "space_group": "Ama2", "property": "quasiparticle band gap", "method": {"name": "G₀W₀ from r²SCAN, without phonons or spin–orbit coupling, but for the values that name the coupling", "program": "dft", "known_error": "In our tests on 44 semiconductors without heavy atoms, none an oxide, G₀W₀ from r²SCAN missed the measured band gap by 0.15 eV on average, and was more often too wide."}, "notes": ["For the gap with spin–orbit coupling, each band edge is moved as the coupling moves it in r²SCAN.", "Excitons absorb light below this gap: by some tens of meV in a covalent semiconductor, by up to several tenths of an eV in an oxide, and by 1 to 4 eV where molecular ions or separate groups, such as NO₂⁻ or VO₄³⁻, hold them.", "The DFT code gives the quasiparticle levels, and our own scripts extrapolate them in plane waves and k-points and interpolate them onto a denser mesh of k-points.", "Coordinates of k are in the reciprocal axes of the conventional cell."], "caution": "Some of these results are doubtful; see the notes after them.", "structure": {"cell": {"a": 3.861, "b": 20.722, "c": 6.328}, "sites": [["Y", "4b", 0.25, 0.1698, 0], ["Ga", "4b", 0.25, 0.3834, 0.0646], ["S", "4b", 0.25, 0.0713, 0.7063], ["S", "4b", 0.25, 0.2822, 0.2301], ["S", "4b", 0.25, 0.39, 0.7133]], "relaxed_in": "r²SCAN+rVV10", "starting_structure": "a calculated one from the Alexandria database"}, "values": {"band_gap_eV": 3.47, "gap_type": "direct, or nearly so", "valence_top_at": "Γ", "conduction_bottom_at": "Γ", "least_direct_gap_eV": 3.47, "numerical_error_eV": 0.05, "quasiparticle_weight_at_valence_top": 0.77, "quasiparticle_weight_at_conduction_bottom": 0.8, "gap_between_the_same_states_in_r²SCAN_eV": 2.23, "gap_between_the_same_states_with_bare_exchange_eV": 9.1, "band_gap_with_spin_orbit_eV": 3.46, "least_direct_gap_with_spin_orbit_eV": 3.46}, "ground_state": {"method": "r²SCAN+rVV10", "program": "dft", "energy_above_hull_meV_per_atom": 63, "band_gap_eV": 2.21, "magnetic_order": "none"}, "notes_on_the_results": {"notes": ["Those differ slightly, which adds to the error of any difference between the runs, and can by itself fail a check.", "G₀W₀ starts from r²SCAN without rVV10, whose gap on this structure is 2.23 eV.", "Other k-points, in another valley or along a flat band, lie so near an edge in energy that whether the gap is direct is too close to tell. Taken at face value, the conduction band is 0.01 eV higher at the zone-boundary point k = (0, 1, 0) than at Γ.", "On 30 k-points, with the screening and the empty bands cut off at 100 eV, G₀W₀'s gap is an unconverged 3.35 eV. Extrapolating the mesh, from 12 and 30 points, changes that by +0.01 eV. Extrapolating the basis, by runs with harder PAW files and cutoffs of up to 260 eV on a coarser mesh, and by a remainder that is fitted to higher cutoffs in small cells, changes it by +0.11 eV. The numerical error is about ±0.05 eV, mostly from the basis.", "Spin–orbit coupling changes r²SCAN's gap by under 0.02 eV."]}, "run_times": {"this_property": ["G₀W₀@r²SCAN quasiparticle energies with their ground state, 2 runs (10 atoms, 617 bands, 100 eV screening cutoff): 29 s (2×2×2 k-mesh) and 52 s (12 k-points) on 4 vCPUs (AMD EPYC).", "G₀W₀@r²SCAN quasiparticle energies with their ground state (10 atoms, 30 k-points, 617 bands, 100 eV screening cutoff): 66 s on 16 vCPUs (Intel Xeon).", "G₀W₀@r²SCAN quasiparticle energies with their ground state (10 atoms, 2×2×2 k-mesh, 668 bands, 105 eV screening cutoff): 7.0 min on 4 vCPUs (AMD EPYC).", "G₀W₀@r²SCAN quasiparticle energies with their ground state (10 atoms, 2×2×2 k-mesh, 1,268 bands, 165 eV screening cutoff): 4.5 min on 16 vCPUs (AMD EPYC).", "G₀W₀@r²SCAN quasiparticle energies with their ground state (10 atoms, 2×2×2 k-mesh, 2,460 bands, 260 eV screening cutoff): 22 min on 60 vCPUs (Intel Xeon).", "r²SCAN+rVV10 single point with band energies (10 atoms, 36 k-points, bands at 13 k-points): 14 s on 4 vCPUs (Intel Xeon 6975P-C).", "r²SCAN single point, 2 runs (10 atoms): 8 s (36 k-points) and 15 s (144 k-points) on 4 vCPUs (AMD EPYC).", "r²SCAN single point with band energies, 2 runs (10 atoms, 36 k-points): 12 s (bands at 9 k-points) and 25 s (bands at 61 k-points) on 4 vCPUs (AMD EPYC).", "r²SCAN+SOC single point with band energies (10 atoms, 36 k-points, with a search for the band edges over many further k-points): 1.8 min on 4 vCPUs (AMD EPYC 7R43).", "Together these used 24 vCPU-hours."]}}